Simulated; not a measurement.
{"defect": "a vacancy of O", "passivant": "F", "place": "0.6 Å into the amorphous Si₄O₅N₂ from interface 1, Si(001) under Si₄O₅N₂", "stack": "Si₄O₅N₂ on Si(001)", "series": ["the passivants of one O vacancy (at O213, a vacancy of O) in a stack of Si₄O₅N₂ on Si(001), by the passivant", "F at the O vacancy of amorphous Si₄O₅N₂ in a stack of Si₄O₅N₂ on Si(001), by its depth at interface 1, Si(001) under Si₄O₅N₂"], "model": "The clean cell has 236 atoms and is 11.5 × 11.5 Å in the plane. It repeats 18 Å of Si and 11 Å of amorphous Si₄O₅N₂, with no vacuum. In the plane the Si has r²SCAN's lattice constant (a = 5.444 Å). The film is one small, fully bonded network of about 2.4 g/cm³, which stands in for the glass. The channel's atoms with one, two and three bonds to O or N number 4, 4 and 1 at interface 1, and 4, 5 and 3 at interface 2. The cell is one of 48 networks that were annealed by switching bonds under a model of springs, with six H atoms on chosen sorts of site. The learned potential PET-MAD relaxed the lowest, and r²SCAN chose among eight for a low energy, a clean gap, a small field in the channel and a usual density. The cell was aged until 47 anneals and pushes with PET-MAD proposed nothing that r²SCAN put 0.01 eV lower. r²SCAN then relaxed its atoms and its period. A real interface has many local structures, and this is only one.", "method": "Plane-wave PAW DFT in our DFT code, with waves that fade out about a cutoff of 510 eV and end at 561, the one k-point (¼, ¼, ¼) and 0.01 eV of Gaussian smearing. The meta-GGA r²SCAN and the screened hybrid HSE06 each relaxed all the atoms, at a fixed lattice. The learned potential PET-MAD, which knows no charge, relaxed 48 starts of the bare defect and 46 with the passivant, and proposed their forms. Rough neutral single points, and then the relaxed states' orbitals, suggested which charges could be stable with the Fermi level between about -1.6 and 2.7 eV on HSE06's scale below. No charge past ±4 was tried, nor past ±2 in a cell that differs from the clean one only by an O atom or an added H. r²SCAN relaxed the likeliest forms, and any that were built by rule, with the charge +2, +1, 0, −1 or −2 when bare and +1, 0 or −1 with the passivant. In each charge that the bare defect or the passivated one held, it also relaxed any new form among the lowest two that another learned potential found from those forms and 32 or more distortions. For the bare and the passivated defect that search had two rounds, whose starts and forms are counted together, repeats included. The second had more and other distortions, and handed up to twice as many forms to r²SCAN. HSE06 relaxed the lowest of them, and further starts. Each charge's lowest state was then solved again with a free spin and a search for lower electronic states. A charge counts only if it stays at the defect, and its periodic images are removed by this study's own solution of Komsa and Pasquarello's model for layered dielectrics. The single points are only of the charges that HSE06 holds. So small a cell can't show a shallow level. A layer's band edges are calculated apart, in the same functional on a k-mesh, and lined up by the potential at its inner atoms. They are the bulk material's, and lack a thin layer's confinement, though a monolayer's are those of the lone sheet. A crystal's have r²SCAN's shift from spin–orbit coupling, which nothing else has, and a glass's lie in the tails of its bands. No energy has vibrations or temperature.", "known_errors": "Against 10 measured activation energies of H₂'s reaction with dangling bonds and of the H's loss, with zero-point terms, HSE06 was 0.35 eV off on average (16% of their size). That missed our marks, but beat predicting no change between like cases. The others' mean misses were: HISS 0.36 eV (17%), r²SCAN 0.39 eV (18%). At the Si and Ge of a channel, its barriers counted from H₂ in the gas were on average 0.33 eV too low (21%), and its energies to free an H atom 0.48 eV too high (18%). Some of the measured barriers count from H₂ dissolved in the oxide, which could move that first error by 0.1 eV (6%) either way. Those are all in Si, SiGe, SiC or SiO₂, and no other material's, passivant's or step's energy was checked. r²SCAN's anharmonic X–H stretches were on average 2.6% from 12 measured ones, some of them on free surfaces. That failed our check, as it did no better between like cases than predicting no change. Against 10 measured levels of dangling bonds at Si and SiC under SiO₂, HSE06 was 0.58 eV off on average (28% of the gap). That failed our check, as it did no better between like cases than predicting no change. On Si its +1/0 levels were on average 0.31 eV too low (28%), and its 0/−1 levels 0.13 eV too high (12%). On SiC those of a C adatom over a second-layer C, which may not be the measured centre, were 2.01 eV too high (62%). Against 46 measured levels of main-group defects in bulk crystals, placed in the middle of such stacks' channels, HSE06 gave a value for 43, and was 0.13 eV off on average (7% of the gap). That missed our marks, but beat predicting no change between like cases. Against 24 measured levels of transition metals placed likewise, HSE06 was 0.18 eV off on average (13% of the gap). That passed our check. Against 9 measured levels in insulators, which are less surely assigned, HSE06 gave a value for 7, and was 0.54 eV off on average (8% of the insulator's calculated gap), mostly too low. That missed our marks, but beat predicting no change between like cases. Against 36 measured valence offsets at insulators, HSE06 was 0.73 eV off on average (36% of their size), mostly too low. That missed our marks, but beat predicting no change between like cases. HSE06's isotropic hyperfine couplings were a median of 22% from 9 measured ones. That missed our marks, but beat predicting no change between like cases. A 4×4 k-mesh moved r²SCAN's formation energies of seven defects by up to 0.03 eV (about 1%) in a stack on Si that is 12 Å wide, and a Si vacancy's by 0.18 eV (about 5%) in one of 11 Å. The search for forms had one round unless the method says two, and it can miss a lower one, above all in a glass. After one round, a harder search put some charge over 0.1 eV lower in r²SCAN in 18 of 70 random defects, by 0.55 eV on average (19% of those formation energies) and up to 1.3. After two, a third round did so in 8 of 50 others, by 0.47 eV on average (23% of those formation energies) and up to 1.0. A state with fewer than two unpaired electrons had our DFT code's light search for lower electronic states, and its standard one lowered none of 180 such states. In 139 defects, VASP's r²SCAN levels on the same structures differed by 0.02 eV on average (0.8% of the first layer's HSE06 gap). In 73 cases drawn at random, a wider search from another seed found a passivated form over 0.1 eV lower in r²SCAN for 21, by up to 3.44 eV (74% of its binding energy). In 69 cases, VASP's r²SCAN binding energy on the same structures differed by 0.03 eV on average (0.5%).", "notes": ["The lone interstitial: In HSE06's charge −1 it brings the new bond Si171–F237.", "Bare: The defect may have further levels in its own layer's wider gap, since a charge whose orbital lies in the bands of Si can't be kept on it here.", "Bare: At a level outside the gap of Si, one of the two charges would in time give its carrier to those bands. It stays at the defect here, since this thin cell's gap is wider or its own atoms hold it.", "With the passivant: The defect may have further levels in its own layer's wider gap, since a charge whose orbital lies in the bands of Si can't be kept on it here."], "conventions": "Edges, levels and orbitals count from each functional's own valence edge of Si, where that layer comes nearest to the bare defect, though a lone interstitial inside that layer counts from the edge at its own place. A built-in field makes that edge vary with depth, which moves any energy that changes the charge. A binding energy is what it takes to remove the passivant, and a reaction energy is negative where passivation gives energy off. An energy at an edge or at mid-gap has the Fermi level there in Si, and each defect in its lowest held charge. Atoms keep their numbers in the clean stack, added ones follow those, and z runs across the layers. Each near atom is at its periodic image nearest the defect, so a bond may cross the cell's edge. An IAO charge is an atom's charge in our DFT code's intrinsic atomic orbitals.", "band_edges_eV": {"HSE06": {"Si": {"valence": 0.0, "conduction": 1.13}, "amorphous Si₄O₅N₂": {"valence": -2.47, "conduction": 3.53}}, "HISS": {"Si": {"valence": 0.0, "conduction": 1.41}, "amorphous Si₄O₅N₂": {"valence": -2.8, "conduction": 4.06}}, "TASK": {"Si": {"valence": 0.0, "conduction": 1.0}, "amorphous Si₄O₅N₂": {"valence": -2.36, "conduction": 4.27}}, "r²SCAN": {"Si": {"valence": 0.0, "conduction": 0.76}, "amorphous Si₄O₅N₂": {"valence": -2.08, "conduction": 2.96}}, "G₀W₀ from HSE06, in the bulk crystal, on HSE06's scale, with no like correction to the defect's levels": {"known_error": "G₀W₀'s edges aren't shown to be better than the hybrids'. It has no vertex terms or vibrations, its gap of Si is 1.41 eV, or 26% over the 1.12 measured at room temperature, and a start from r²SCAN made seven crystals' gaps 6 to 15% narrower.", "Si": {"valence": -0.55, "conduction": 0.86}}}, "binding_energy_eV": {"against a free F atom": {"with both in charge +1": {"HSE06": 6.77, "HISS": 6.97, "r²SCAN": 6.89}, "with both in charge 0": {"HSE06": 5.7, "HISS": 5.99, "r²SCAN": 5.89}, "with both in charge −1": {"HSE06": 6.72, "HISS": 6.88, "r²SCAN": 6.86}, "at the valence edge": {"HSE06": 6.15, "HISS": 6.62, "r²SCAN": 6.07}, "at mid-gap": {"HSE06": 5.7, "HISS": 5.99, "r²SCAN": 5.94}, "at the conduction edge": {"HSE06": 6.23, "HISS": 6.51, "r²SCAN": 6.32}}, "against interstitial F, as found at one place 4.7 Å into the amorphous Si₄O₅N₂": {"at the valence edge, where HSE06 gives that the charge −1": {"HSE06": 3.23, "r²SCAN": 2.55}, "at mid-gap, where HSE06 gives that the charge −1": {"HSE06": 2.22, "r²SCAN": 2.05}, "at the conduction edge, where HSE06 gives that the charge −1": {"HSE06": 2.17, "r²SCAN": 2.05}}}, "reaction_energy_at_mid-gap_eV": {"exchanging atoms with F₂ molecules": {"HSE06": -4.93, "HISS": -5.34, "r²SCAN": -5.09}, "from HF, giving off 1/2 H₂": {"HSE06": -2.02, "HISS": -2.3, "r²SCAN": -2.27}}, "effect on the gap of Si": {"bare, it is neutral across the gap; with the passivant, it has a deep level in the gap": ["HSE06", "HISS", "TASK", "r²SCAN"]}, "lowest_held_charges_as_the_Fermi_level_rises_through_that_gap": {"bare": {"HSE06": ["0"], "HISS": ["0"], "TASK": ["0"], "r²SCAN": ["0"]}, "passivated": {"HSE06": ["+1", "0", "−1"], "HISS": ["+1", "0", "−1"], "TASK": ["+1", "0", "−1"], "r²SCAN": ["+1", "0", "−1"]}}, "charge_transition_levels_eV": {"bare": {"+2/+1, which are never the lowest together in HSE06": {"HSE06": -0.09, "HISS": 0.06, "TASK": -0.42, "r²SCAN": -0.43}, "+2/0": {"HSE06": -0.36, "HISS": -0.14, "TASK": -0.67, "r²SCAN": -0.63}, "+1/0, which are never the lowest together in HSE06": {"HSE06": -0.62, "HISS": -0.35, "TASK": -0.92, "r²SCAN": -0.83}, "0/−1": {"HSE06": 1.62, "HISS": 1.78, "TASK": 1.35, "r²SCAN": 1.3}, "−1/−2": {"HSE06": 1.94, "HISS": 2.35, "TASK": 1.97, "r²SCAN": 1.6}}, "passivated": {"+1/0": {"HSE06": 0.45, "HISS": 0.64, "TASK": 0.15, "r²SCAN": 0.18}, "0/−1": {"HSE06": 0.6, "HISS": 0.88, "TASK": 0.33, "r²SCAN": 0.32}}}, "agreement_of_the_functionals": {"spread_of_the_binding_energy_at_mid-gap": "0.29 eV, or 5% of HSE06's binding energy", "all_give_the_reaction_with_the_elements_one_sign": true}, "bare_at_mid-gap_in_HSE06": [{"charge": "0", "net_spin_moment_mu_B": 0, "atoms": [{"atom": "Si157", "bonds_angstrom": {"O185": 1.618, "O202": 1.64, "N134": 1.76}, "bond_angles_degrees": [101.5, 103.5, 110.5], "iao_charge": 1.33, "iao_charge_in_the_clean_stack": 1.73}, {"atom": "Si117", "bonds_angstrom": {"O187": 1.635, "Si103": 2.433, "Si108": 2.589}, "bond_angles_degrees": [94.1, 100.7, 111.1], "iao_charge": 0.53, "iao_charge_in_the_clean_stack": 1.08}], "distances_across_the_defect_angstrom": {"Si157–Si117": 2.72}, "largest_move_of_a_host_atom_angstrom": {"within 5 Å": 0.25, "beyond": 0.07}, "included_correction_for_periodic_images_eV": 0.0}], "passivated_in_HSE06": [{"charge": "+1", "net_spin_moment_mu_B": 0, "atoms": [{"atom": "F237", "bonds_angstrom": {"Si157": 1.6}, "iao_charge": -0.54}, {"atom": "Si157", "bonds_angstrom": {"O185": 1.594, "F237": 1.6, "O202": 1.601, "N134": 1.706}, "bond_angles_degrees": [106.1, 106.8, 107.9, 108.3, 108.7, 118.6], "iao_charge": 1.79, "iao_charge_in_the_clean_stack": 1.73}, {"atom": "Si117", "bonds_angstrom": {"O187": 1.6, "Si103": 2.34, "Si108": 2.353}, "bond_angles_degrees": [116.9, 119.7, 119.8], "iao_charge": 0.9, "iao_charge_in_the_clean_stack": 1.08}], "distances_across_the_defect_angstrom": {"Si157–Si117": 4.09}, "new_bonds_angstrom": {"Si157–F237": 1.6}, "largest_move_of_a_host_atom_angstrom": {"within 5 Å": 0.67, "beyond": 0.19}, "localised_orbitals": [{"eV": 0.67, "spin": "both", "filling": 0.0, "share_on_the_near_atoms": 0.58, "largest_shares": {"Si117": 0.41}}], "included_correction_for_periodic_images_eV": 0.08}, {"charge": "0", "net_spin_moment_mu_B": 1, "atoms": [{"atom": "F237", "bonds_angstrom": {"Si157": 1.58}, "iao_charge": -0.54}, {"atom": "Si157", "bonds_angstrom": {"F237": 1.58, "O185": 1.597, "O202": 1.607, "N134": 1.71}, "bond_angles_degrees": [106.1, 107.0, 107.6, 108.0, 109.8, 118.3], "iao_charge": 1.8, "iao_charge_in_the_clean_stack": 1.73}, {"atom": "Si117", "bonds_angstrom": {"O187": 1.646, "Si103": 2.333, "Si108": 2.344}, "bond_angles_degrees": [113.9, 120.0, 121.0], "iao_charge": 0.55, "iao_charge_in_the_clean_stack": 1.08}], "distances_across_the_defect_angstrom": {"Si157–Si117": 4.43}, "new_bonds_angstrom": {"Si157–F237": 1.58}, "largest_move_of_a_host_atom_angstrom": {"within 5 Å": 1.07, "beyond": 0.24}, "hirshfeld_spins": {"Si117": 0.46}, "hyperfine_couplings_MHz": [{"atom": "Si117", "isotope": "Si-29", "isotropic": -266.0, "principal_values": [-383.2, -209.1, -205.6]}, {"atom": "Si96", "isotope": "Si-29", "isotropic": -38.9, "principal_values": [-40.7, -38.5, -37.6]}, {"atom": "Si103", "isotope": "Si-29", "isotropic": -29.8, "principal_values": [-34.0, -28.7, -26.7]}, {"atom": "Si108", "isotope": "Si-29", "isotropic": -29.3, "principal_values": [-33.6, -28.2, -26.2]}], "localised_orbitals": [{"eV": -0.02, "spin": "up", "filling": 1.0, "share_on_the_near_atoms": 0.54, "largest_shares": {"Si117": 0.39}}], "included_correction_for_periodic_images_eV": 0.0, "near_atoms_angstrom": {"F237": [0.08, 0.23, 0.13], "Si157": [0.69, 0.13, 1.59], "O199": [-1.97, 1.39, -0.94], "O185": [0.33, -1.29, 2.23], "O187": [-0.87, -2.53, -0.17], "N134": [2.39, 0.19, 1.4], "O202": [-0.02, 1.25, 2.49], "Si117": [-0.92, -2.23, -1.79], "O188": [-2.83, 0.94, 1.4], "H119": [2.85, 0.36, -1.68], "Si115": [-1.23, 2.54, -1.93], "Si118": [3.1, -1.35, 0.73], "Si103": [1.02, -1.62, -2.93], "Si112": [2.89, -1.14, -1.62], "Si182": [-3.36, 1.22, -0.1], "Si100": [0.98, 2.28, -2.84], "Si171": [1.14, -2.66, 2.5], "O211": [-2.71, -1.64, 2.2], "Si180": [3.24, 1.76, 1.38], "Si108": [-2.9, -1.5, -2.82]}}, {"charge": "−1", "net_spin_moment_mu_B": 0, "atoms": [{"atom": "F237", "bonds_angstrom": {"Si157": 1.575}, "iao_charge": -0.54}, {"atom": "Si157", "bonds_angstrom": {"F237": 1.575, "O185": 1.598, "O202": 1.608, "N134": 1.71}, "bond_angles_degrees": [105.9, 106.2, 107.3, 107.8, 111.1, 118.5], "iao_charge": 1.8, "iao_charge_in_the_clean_stack": 1.73}, {"atom": "Si117", "bonds_angstrom": {"O187": 1.673, "Si103": 2.369, "Si108": 2.393, "Si116": 2.4}, "bond_angles_degrees": [93.9, 104.9, 108.2, 110.9, 117.7, 119.4], "iao_charge": 0.54, "iao_charge_in_the_clean_stack": 1.08}, {"atom": "Si116", "bonds_angstrom": {"N131": 1.741, "Si101": 2.322, "Si107": 2.347, "Si117": 2.4}, "bond_angles_degrees": [95.1, 104.8, 111.0, 111.1, 112.3, 120.7], "iao_charge": 0.46, "iao_charge_in_the_clean_stack": 0.85}, {"atom": "N136", "bonds_angstrom": {"Si178": 1.619, "Si115": 1.633}, "bond_angles_degrees": [145.2], "iao_charge": -1.19, "iao_charge_in_the_clean_stack": -1.11}], "distances_across_the_defect_angstrom": {"Si157–Si117": 4.51}, "new_bonds_angstrom": {"Si116–Si117": 2.4, "Si157–F237": 1.58}, "broken_bonds_angstrom": {"Si116–N136": 2.95}, "largest_move_of_a_host_atom_angstrom": {"within 5 Å": 1.22, "beyond": 0.99}, "included_correction_for_periodic_images_eV": 0.07}], "higher_forms_with_the_passivant": {"charge +1": {"r²SCAN": [{"eV_higher": 0.38, "net_spin_moment_mu_B": 0, "new_bonds_angstrom": {"Si157–F237": 1.6}}]}, "charge 0": {"r²SCAN": [{"eV_higher": 0.06, "net_spin_moment_mu_B": 1, "new_bonds_angstrom": {"Si157–F237": 1.58}}, {"eV_higher": 0.24, "net_spin_moment_mu_B": 1, "new_bonds_angstrom": {"Si157–F237": 1.61}}, {"eV_higher": 1.13, "net_spin_moment_mu_B": 1, "new_bonds_angstrom": {"Si117–F237": 1.61}}]}, "charge −1": {"r²SCAN": [{"eV_higher": 0.81, "net_spin_moment_mu_B": 0, "new_bonds_angstrom": {"Si157–F237": 1.61}}, {"eV_higher": 0.89, "net_spin_moment_mu_B": 0, "new_bonds_angstrom": {"Si157–F237": 1.58}}, {"eV_higher": 3.08, "net_spin_moment_mu_B": 0, "new_bonds_angstrom": {"Si117–F237": 1.59, "Si154–Si157": 2.42}, "broken_bonds_angstrom": {"Si154–O202": 3.04}}]}}, "run_times": ["r²SCAN relaxation in our DFT code, 40 runs (235 to 237 atoms): 57 to 963 s each on 16 vCPUs (AMD EPYC, AMD EPYC 9755, AMD EPYC 9R45, Intel Xeon, Intel Xeon 6975P-C).", "search of the defect's forms with the learned potential PET-MAD, 6 runs (235 to 237 atoms): 197 to 520 s each on 16 vCPUs (AMD EPYC, Intel Xeon).", "r²SCAN single point with a search for lower states in our DFT code, 7 runs (235 to 237 atoms): 93 to 739 s each on 16 vCPUs (AMD EPYC, Intel Xeon).", "r²SCAN rough single points on the proposed forms in our DFT code, 10 runs (235 to 237 atoms): 25 to 120 s each on 16 vCPUs (AMD EPYC, AMD EPYC 9755, AMD EPYC 9R45, Intel Xeon, Intel Xeon 6975P-C).", "relaxations with a learned potential, and not DFT, 16 runs (235 to 237 atoms): 3 to 15 s each on one shared H100.", "HSE06 relaxation in our DFT code, 7 runs (235 to 237 atoms): 245 to 1,806 s each on 16 vCPUs (AMD EPYC, AMD EPYC 9755, Intel Xeon).", "HSE06 single point with a search for lower states in our DFT code (236 atoms): 29 s on one H200.", "HSE06 single point with a search for lower states in our DFT code, 6 runs (235 to 237 atoms): 585 to 1,630 s each on 32 vCPUs (AMD EPYC, AMD EPYC 9755, Intel Xeon).", "HISS single point with a search for lower states in our DFT code, 5 runs (235 atoms): 586 to 2,258 s each on 32 vCPUs (AMD EPYC, AMD EPYC 9755, Intel Xeon).", "HISS single point with a search for lower states in our DFT code (236 atoms): 48 s on one H200.", "TASK single point with a search for lower states in our DFT code, 8 runs (235 to 236 atoms): 11 to 17 s each on one H100.", "TASK single point with a search for lower states in our DFT code (236 atoms): 90 s on 16 vCPUs (AMD EPYC).", "r²SCAN relaxation in our DFT code, 24 runs (236 atoms): 10 to 28 s each on one H100.", "r²SCAN single point with a search for lower states in our DFT code, 3 runs (236 atoms): 11 to 14 s each on one H100.", "HSE06 relaxation in our DFT code, 3 runs (236 atoms): 15 to 23 s each on one H100.", "HSE06 single point with a search for lower states in our DFT code, 3 runs (236 atoms): 30 to 33 s each on one H100.", "HISS single point with a search for lower states in our DFT code, 3 runs (236 atoms): 46 to 63 s each on one H100."]}